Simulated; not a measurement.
{"formula": "ScAg5", "space_group": "P-62m", "property": "relaxed structure and formation energy", "method": {"name": "r²SCAN", "program": "dft", "known_error": "On alloys and other crystals with few anions or none in our tests, it missed measured formation enthalpies by 0.05 eV per atom and volumes by 1.5% on average. Its competing phases and elements may have used any of our builds. Put on one zero, their energies agreed within 0.13 meV per atom in nine of ten, but about one magnetic run in fifty ended in another state."}, "notes": ["A learned potential took the relaxation's first steps, and DFT finished it. No distortion of lower symmetry was looked for, except any that an order of spins or orbitals brings, so the crystal may be unstable against one.", "The hull is built from a list of measured and predicted phases of these elements, in the same method. Most of those were relaxed by a learned potential and then loosely by DFT, which in a few left the potential's cell as it was.", "In our tests the cohesive energies of 22 transition metals missed by 0.4 eV per atom on average, and a compound carries its elements' errors in proportion.", "The states at the Fermi level are averaged over about 0.1 eV.", "A label such as Ag1 counts that element's sites, in the structure's order.", "The formation energy is relative to hcp Sc (ferromagnetic in r²SCAN, unlike the real metal; the moments lower that metal by about 40 meV per Sc atom) and fcc Ag.", "Our list of phases has no other structure of this formula, so none was compared."], "values": {"formation_energy_eV_per_atom": -0.1, "energy_above_hull_meV_per_atom": 56, "cohesive_energy_eV_per_atom": 3.16, "band_gap_eV": 0.0, "states_at_fermi_level_per_eV_per_atom": 0.56, "unenhanced_sommerfeld_coefficient_mJ_per_K2_per_mol_of_atoms": 1.33, "density_g_per_cm3": 9.06, "volume_Å3_per_atom": 17.85, "magnetic_order": "none", "dimensions_of_bonding": 3, "is_polar": false, "nearest_neighbours_Å": {"Ag–Ag": 2.9, "Sc–Ag": 2.92}, "neighbours": {"Sc": "12 Ag (6 at 2.92 and 6 at 2.96 Å) [anticuboctahedron]", "Ag1": "3 Sc at 2.92 Å and 9 Ag (3 at 2.92 and 6 at 2.95 Å) [anticuboctahedron]", "Ag2": "10 Ag (4 at 2.90, 2 at 2.94 and 4 at 2.95 Å) and 2 Sc at 2.96 Å [anticuboctahedron]"}, "lowest_mixture_of_other_formulas": [{"formula": "ScAg4", "space_group": "I4/m", "share_of_atoms": 0.833, "formation_energy_eV_per_atom": -0.187, "structure_is_from": "the Materials Project"}, {"formula": "Ag", "share_of_atoms": 0.167}], "energy_above_that_mixture_meV_per_atom": 56}, "structure": {"cell": {"a": 5.053, "c": 4.844}, "sites": [["Sc", "1a", 0, 0, 0], ["Ag", "2c", "1/3", "2/3", 0], ["Ag", "3g", 0.3363, 0, 0.5]], "relaxed_in": "r²SCAN", "before_relaxation": {"source": "a calculated one from the Alexandria database", "space_group": "P-62m", "cell": {"a": 5.1, "c": 4.904}, "sites": [["Sc", "1a", 0, 0, 0], ["Ag", "2c", "1/3", "2/3", 0], ["Ag", "3g", 0.3348, 0, 0.5]]}}, "notes_on_the_results": {"notes": ["The relaxed crystal is itself among the listed phases, one from Alexandria.", "No lower state came from starting with parallel or opposed spins."]}, "run_times": {"relaxation_and_ground_state": ["The learned potential PET-MAD, first guess at the structure, which DFT may not use (6 atoms): 10 s on 4 vCPUs (Intel Xeon).", "r²SCAN single point, 10 runs: from 4 s (6 atoms, 392 k-points, light settings) to 34 s (12 atoms, 192 k-points, spin-polarised, light settings) on 4 vCPUs, summing to 2.8 min.", "r²SCAN relaxation, 2 runs (6 atoms, 4 steps): 8 s (8×8×8 k-mesh) and 24 s (10×10×10 k-mesh) on 4 vCPUs.", "r²SCAN single point with band energies (6 atoms, 8×8×8 k-mesh, bands at 188 k-points): 31 s on 4 vCPUs (Intel Xeon Platinum 8488C).", "Together these used 16 vCPU-minutes."]}}